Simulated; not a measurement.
{"film": "amorphous InGaZnO₄ of low density (5.53 g/cm³)", "defect": "two H in an oxygen vacancy", "method": "Plane-wave PAW DFT in VASP 6.6.1, with the potentials In_d, Ga_d_GW, Zn, O and H, at 450 eV, in a periodic amorphous cell of about 72 metal atoms, made self-consistent at the one k-point (¼, ¼, ¼). Each run begins with a rough one in PBEsol, which in a charged cell gives a BRMIX warning, as it starts from neutral atoms. Every run is a single point at a structure that r²SCAN relaxed in our DFT code, in a cell that a learned potential had quenched. A defect's structure is a minimum from a search about one site. It needn't be the lowest there, nor its charge the stable one. The cell has one defect for about 100 O, and a uniform background cancels any charge. Its O are matched to the perfect film's by the least movement, which also names any vacant site, and a distance from the defect is from the nearest of that site and its H. r²SCAN and LAK are meta-GGAs, and HSE06 is a screened hybrid. A quadrupole coupling, as NMR sees it, is C_Q = eQV_zz/h, where V_zz is the largest principal value in size of the electric field gradient at the nucleus, with the atoms at rest and no spin. η is that tensor's asymmetry, from 0 to 1, and near 1 the sign of C_Q means little. Q is 2.85783 for ²H, −25.58 for ¹⁷O, 772 for ¹¹⁵In, 107 for ⁷¹Ga and 122 for ⁶⁷Zn, in mb (Pyykkö, Mol. Phys. 116, 1328, 2018), the last good to 8%. The cores are frozen, so their polarisation is left out. The atoms described are any H, any hydroxyl's O, the nearest metal to any H on metal and, where electrons are trapped, the nearby metal or pair of metals whose spheres gain most s electrons in r²SCAN. Beside an H, those must also match the metals that hold the electrons in our DFT code. If that leaves no O or no metal, the most changed one is added, which is that within 4 Å whose 1s level the defect moves most, up or down. In, Ga and Zn count as bonded to O within 2.65, 2.35 and 2.5 Å, and to H within 2.45, 2.2 and 2.25, and H to O within 1.3.", "film's_making": "The film is modelled by 8 cubic, periodic and stoichiometric cells of 168 atoms, with no surface and no hydrogen of their own. A learned potential cooled each from a melt, at 10 K/ps from 1,900 to 700 K, in a swollen box that it then released, which left it less dense, with wider voids. r²SCAN relaxed the cells to zero pressure, though a cube keeps a shear stress of about 1 GPa, and aged them: it put a vacancy (neutral, and +2) or a proton at each O, or a hydride beside each metal atom, relaxed, undid that and relaxed again, and kept any form that was over 0.04 eV lower with no O–O or metal–metal bond. A wider search can still find lower ones. A sputtered or ALD film isn't made so, and its structure may differ.", "known_errors": "Against PySCF's r²SCAN with all electrons in 11 small molecules, the gradients at In, Ga and Zn were on average 10 to 12% too small with the usual potentials, and 2 to 4% with semicore ones, which free the next s and p shells. With either they were about 4% too small at O, and 3% too large at H. In four cells of amorphous InGaZnO₄, semicore potentials raised In's by 10%, Ga's by 9% and Zn's by 4%. No value here is corrected for that. In five defects' cells with the usual potentials, a cutoff of 600 eV or four k-points moved an element's in r²SCAN by under 1% on average. No larger cell was tried, and no second code has repeated a film.", "lab_check": "Against seven measured couplings of Zn, Ga and O in crystalline oxides and hydroxides, r²SCAN's median miss was 20%, which misses our bar of 15%, LAK's 20% and HSE06's 18%. r²SCAN's were 20 to 26% too small at three Ga, 43% at the one Zn, and up to 17% too large at three O. With semicore potentials, which we tried afterwards, its median miss was 18%. We found none at In or H, or in a film.", "series": "Quadrupole couplings: pairs of H in oxygen vacancies in amorphous InGaZnO₄ of low density (5.53 g/cm³)", "cell": {"name": "cell 5, site 152", "atoms_with_no_defect": "In24 Ga24 Zn24 O96", "side_Å": 13.09, "film's_density_g/cm³": 5.53}, "charge": "0", "hydrogen_is": "two H on metals", "metals_about_the_vacant_site_in_the_perfect_film": "In2Zn2", "atoms_within_4_Å_of_the_defect_or_described_below,_by_their_numbers_in_this_cell,_xyz_in_Å": "the vacant site: 0.46 -0.49 -0.10; H 167: 0.00 0.00 0.00; H 168: 1.63 -0.61 -1.95; In 1: 2.72 -0.63 -0.67; In 7: -0.51 -0.57 1.64; Zn 54: 0.63 1.73 -0.37; O 107: -0.66 -1.82 -1.89; Zn 60: -0.03 -2.91 -0.44; O 76: 0.88 1.81 -2.29; O 140: 2.21 1.30 0.50; O 142: -2.38 0.42 1.27; O 119: 1.97 -3.00 -0.31; O 126: 4.56 -0.70 -1.77; O 164: -0.98 2.79 -0.21; O 106: -1.20 -2.57 1.23; Ga 26: -2.46 1.72 0.02; O 105: 1.68 -3.21 -3.52; Ga 38: -0.16 -2.70 -3.40; O 84: 1.03 -1.99 2.62; O 115: -2.51 0.90 -1.70; O 154: 0.27 0.57 3.13; O 81: 3.41 -1.01 1.25; Zn 56: -2.47 -1.16 -1.86; O 159: 2.77 -0.08 -5.07; Ga 44: 2.38 2.57 -3.06; O 153: 3.76 2.25 -1.93; In 22: 2.12 -2.04 -5.25; O 78: 0.04 -1.82 -4.98; In 6: -1.05 2.00 -2.88; In 5: 2.19 1.24 2.67; In 9: 2.66 -2.92 1.79; Ga 24: 5.09 -2.26 -2.53", "nuclei": [{"nucleus": "²H of atom 167", "is": "an H on metal", "neighbours_(and_how_many_O_each_metal_has)": "In at 1.81 Å (4 O), Zn at 1.88 Å (3 O); nearest O at 2.62 and 2.70 Å", "C_Q_MHz": {"r²SCAN": 0.052, "LAK": 0.054, "HSE06": 0.054}, "η": {"r²SCAN": 0.18, "LAK": 0.18, "HSE06": 0.2}}, {"nucleus": "²H of atom 168", "is": "an H on metal", "neighbours_(and_how_many_O_each_metal_has)": "In at 1.69 Å (4 O); nearest O at 2.55 and 2.58 Å", "C_Q_MHz": {"r²SCAN": 0.066, "LAK": 0.069, "HSE06": 0.067}, "η": {"r²SCAN": 0.03, "LAK": 0.03, "HSE06": 0.03}}, {"nucleus": "¹⁷O of atom 126", "is": "the most changed O within 4 Å", "neighbours_(and_how_many_O_each_metal_has)": "Ga at 1.82 Å (4 O), In at 2.14 Å (4 O), In at 2.19 Å (6 O)", "from_the_defect_Å": 2.94, "in_the_perfect_film": "Ga at 1.85 Å (4 O), In at 2.10 Å (5 O), In at 2.35 Å (6 O)", "moved_from_there_Å": 0.46, "in_the_perfect_film_in_r²SCAN": {"C_Q_MHz": 6.02, "η": 0.54}, "C_Q_MHz": {"r²SCAN": 5.72, "LAK": 5.35, "HSE06": 5.96}, "η": {"r²SCAN": 0.43, "LAK": 0.45, "HSE06": 0.41}}, {"nucleus": "¹¹⁵In of atom 7", "is": "the nearest metal to an H on metal", "neighbours": "O at 2.03, 2.15, 2.15 and 2.31 Å; H at 1.81 Å; nearest metal Zn at 3.16 Å", "from_the_defect_Å": 1.81, "in_the_perfect_film": "O at 2.03, 2.09, 2.15, 2.15 and 2.27 Å; nearest metal Zn at 2.99 Å", "moved_from_there_Å": 0.16, "in_the_perfect_film_in_r²SCAN": {"C_Q_MHz": -244, "η": 0.35}, "C_Q_MHz": {"r²SCAN": -236, "LAK": -231, "HSE06": -249}, "η": {"r²SCAN": 0.67, "LAK": 0.69, "HSE06": 0.69}}, {"nucleus": "¹¹⁵In of atom 1", "is": "the nearest metal to an H on metal", "neighbours": "O at 2.07, 2.14, 2.32 and 2.52 Å; H at 1.69 Å; nearest metal Zn at 3.17 Å", "from_the_defect_Å": 1.69, "in_the_perfect_film": "O at 2.10, 2.11, 2.15, 2.21 and 2.24 Å; nearest metal Zn at 2.93 Å", "moved_from_there_Å": 0.32, "in_the_perfect_film_in_r²SCAN": {"C_Q_MHz": -143, "η": 0.23}, "C_Q_MHz": {"r²SCAN": -612, "LAK": -603, "HSE06": -641}, "η": {"r²SCAN": 0.5, "LAK": 0.5, "HSE06": 0.49}}], "other_atoms_within_4_Å": {"columns": "the atom (and its neighbours), its distance from the defect in Å, C_Q in MHz in the perfect film in r²SCAN, the same here in r²SCAN, LAK and HSE06, and η here in r²SCAN", "rows": ["Zn 54 (3 O and 1 H, was 4 O) 1.88 -20.7 34.2 34.3 35.0 0.78", "O 107 (GaZn2) 2.49 5.10 5.22 4.97 5.35 0.36", "Zn 60 (4 O, was 5 O) 2.49 -18.6 15.6 15.9 15.8 0.95", "O 76 (InGaZn) 2.55 4.50 5.13 4.80 5.35 0.82", "O 140 (In2Zn2) 2.58 1.70 1.90 1.79 1.97 0.27", "O 142 (InGa2) 2.73 5.66 5.46 5.02 5.71 0.52", "O 119 (In2GaZn) 2.93 -3.02 -4.06 -3.92 -4.10 0.55", "O 164 (GaZn2) 2.97 3.29 3.76 3.39 3.93 0.31", "O 106 (In2GaZn) 2.98 2.95 -2.47 -2.36 -2.56 0.54", "Ga 26 (4 O) 3.00 16.7 15.0 15.0 15.8 0.85", "O 105 (InGa2) 3.04 3.50 3.94 3.72 4.06 0.39", "Ga 38 (4 O) 3.11 20.8 20.1 20.1 20.8 0.65", "O 84 (In4) 3.16 1.68 -1.46 1.41 -1.61 0.99", "O 115 (In2GaZn) 3.16 1.83 1.52 1.44 1.56 0.49", "O 154 (In3) 3.19 4.06 3.81 3.56 3.91 0.63", "O 81 (In3, was In4) 3.29 2.18 4.28 3.97 4.54 0.15", "Zn 56 (4 O) 3.30 36.0 -10.7 -10.9 -11.1 0.69", "O 159 (In2Ga) 3.36 3.78 3.87 3.60 4.07 0.25", "Ga 44 (4 O) 3.44 17.9 17.5 17.6 18.3 0.95", "O 153 (InGaZn) 3.57 4.17 4.10 3.75 4.32 0.87", "In 22 (5 O) 3.62 190 -215 -211 -225 0.98", "O 78 (InGa2) 3.63 3.11 3.93 3.53 4.20 0.29", "In 6 (5 O) 3.66 293 230 227 245 0.83", "In 5 (5 O, was 6 O) 3.66 -289 -286 -283 -304 0.84", "In 9 (6 O) 3.78 142 140 139 145 0.40", "Ga 24 (4 O) 3.88 14.8 -14.4 -14.4 -15.0 0.91"]}, "run_times": ["r²SCAN ground state, with core levels and field gradients, in VASP, 2 runs (168 to 169 atoms): 653 to 737 s each on 16 vCPUs (AMD EPYC, Intel Xeon).", "LAK ground state, with core levels and field gradients, in VASP (169 atoms): 795 s on 16 vCPUs (AMD EPYC).", "HSE06 ground state, with core levels and field gradients, in VASP (169 atoms): 4,012 s on 16 vCPUs (AMD EPYC)."]}